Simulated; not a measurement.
{"formula": "K2TiS3", "space_group": "C2/c", "property": "Seebeck coefficient against doping and temperature", "of": {"carriers": "holes"}, "method": {"name": "Boltzmann equation at a constant relaxation time, on r²SCAN's bands with spin–orbit coupling and without rVV10", "program": "The DFT code and BoltzTraP2 26.3.1", "known_error": "In our only tests with gaps over 1 eV in r²SCAN, on three oxides and TiCoSb, whose gaps reach 2.2 eV, it fell short of all 14 measured coefficients, typically by a third."}, "notes": ["BoltzTraP2 interpolated the bands from 223 k-points that symmetry leaves distinct, and misses further points near the edges by about 1 meV.", "Each mass is that of one parabolic band with as many holes and the same conductivity or Seebeck coefficient.", "While one sign of carrier conducts, the coefficient depends on how the relaxation time changes with energy, and not on its length. The second set of values has scattering in proportion to the density of states, which in doped crystals missed measurements by more, nearly always falling short, and sometimes had the wrong sign.", "The highest power factor is sought among the dopings of 10¹⁷ to 10²¹ per cm³ that give the coefficient the carriers' own sign, and leave the Fermi level within 0.5 eV of the gap.", "Doping only moves the Fermi level in the static crystal's bands, which is crude at 10²¹ per cm³. Phonon drag and polarons are left out, and whether the crystal can be so doped or so heated isn't calculated.", "The remaining notes are on the crystal's structure and ground state.", "The gap in r²SCAN+rVV10 is typically 20 to 30% too narrow, by our tests."], "caution": "Some of these results are doubtful; see the notes after them.", "values": {"net_doping_per_cm3": [1e+18, 1e+19, 1e+20, 1e+21], "seebeck_coefficient_microvolt_per_K": {"300 K": [597, 400, 206, 56], "600 K": [678, 480, 284, 108], "900 K": [720, 526, 329, 143]}, "seebeck_coefficient_with_scattering_by_density_of_states_microvolt_per_K": {"300 K": [556, 358, 169, 40], "600 K": [637, 439, 244, 73], "900 K": [679, 485, 288, 105]}, "seebeck_coefficient_by_axis_microvolt_per_K": {"best conducting": {"300 K": [605, 407, 214, 59], "600 K": [686, 488, 291, 111], "900 K": [725, 531, 334, 145]}, "second": {"300 K": [558, 360, 161, -21], "600 K": [610, 411, 212, 28], "900 K": [656, 458, 261, 93]}, "third": {"300 K": [551, 355, 177, 164], "600 K": [735, 538, 351, 186], "900 K": [792, 609, 413, 217]}}, "conductivity_over_relaxation_time_1e18_per_ohm_m_s": {"300 K": [0.032, 0.32, 3.1, 25], "600 K": [0.028, 0.28, 2.8, 24], "900 K": [0.025, 0.25, 2.4, 22]}, "conductivity_over_relaxation_time_by_axis_1e18_per_ohm_m_s": {"best conducting": {"300 K": [0.081, 0.81, 8.0, 73], "600 K": [0.075, 0.75, 7.5, 67], "900 K": [0.069, 0.68, 6.8, 62]}, "second": {"300 K": [0.016, 0.15, 1.4, 3.5], "600 K": [0.0087, 0.087, 0.79, 3.2], "900 K": [0.0055, 0.055, 0.51, 2.8]}, "third": {"300 K": [0.00028, 0.0027, 0.022, 0.22], "600 K": [0.00025, 0.0025, 0.025, 0.34], "900 K": [0.00031, 0.0031, 0.031, 0.38]}}, "undoped_seebeck_coefficient_microvolt_per_K": {"900 K": 128}, "undoped_seebeck_coefficient_with_scattering_by_density_of_states_microvolt_per_K": {"900 K": 70}, "undoped_seebeck_coefficient_by_axis_microvolt_per_K": {"best conducting": {"900 K": 103}, "second": {"900 K": 771}, "third": {"900 K": -424}}, "undoped_conductivity_over_relaxation_time_1e18_per_ohm_m_s": {"900 K": 0.0022}, "undoped_conductivity_over_relaxation_time_by_axis_1e18_per_ohm_m_s": {"best conducting": {"900 K": 0.0063}, "second": {"900 K": 0.0003}, "third": {"900 K": 6.4e-05}}, "undoped_carriers_of_each_sign_per_cm3": {"900 K": 5e+16}, "fermi_level_below_the_valence_band_top_eV": {"300 K": [-0.12, -0.06, 0.01, 0.14], "600 K": [-0.29, -0.17, -0.05, 0.13], "900 K": [-0.48, -0.3, -0.12, 0.1]}, "conductivity_mass_in_electron_masses": {"300 K": [0.88, 0.88, 0.9, 1.1], "600 K": [1.0, 1.0, 1.0, 1.2], "900 K": [1.1, 1.1, 1.2, 1.3]}, "seebeck_mass_in_electron_masses": {"300 K": [2.2, 2.2, 2.2, 1.9], "600 K": [2.1, 2.1, 2.1, 2.0], "900 K": [2.0, 2.0, 2.0, 1.9]}, "highest_power_factor_over_relaxation_time_1e10_W_per_m_K2_s": {"300 K": 14, "600 K": 31, "900 K": 45}, "doping_at_that_power_factor_per_cm3": {"300 K": 2e+20, "600 K": 4e+20, "900 K": 7e+20}, "seebeck_coefficient_at_that_power_factor_microvolt_per_K": {"300 K": 153, "600 K": 164, "900 K": 169}, "gap_of_these_bands_eV": 1.44}, "structure": {"cell": {"a": 11.555, "b": 8.312, "c": 6.493, "beta": 93.18}, "sites": [["K", "8f", 0.1576, 0.1659, 0.2234], ["Ti", "4e", 0, 0.5849, 0.25], ["S", "4e", 0, 0.8505, 0.25], ["S", "8f", 0.1398, 0.4862, 0.4999]], "relaxed_in": "r²SCAN+rVV10", "starting_structure": "a calculated one from the Materials Project"}, "ground_state": {"method": "r²SCAN+rVV10", "program": "dft", "energy_above_hull_meV_per_atom": 0, "magnetic_order": "none"}, "notes_on_the_results": {"notes": ["The bands have a gap of 1.44 eV, against a gap of 1.44 eV without spin–orbit coupling.", "Within 0.3 eV of their top, the valence bands have maxima at the zone-boundary point k = (1, 0, 0) (one valley) and at the zone-boundary point k = (1, 0, 0) (one valley, 0.18 eV lower). Here k is in the reciprocal axes of the conventional cell. Valleys with a barrier of under 15 meV between them count as one.", "The undoped values hang on the gap, and the coefficient above all on the assumption that electrons and holes have the same relaxation time. At 900 K they hold only for a perfect crystal, since a real one's defects can outnumber so few carriers. At 300 and 600 K the gap is too wide for the sums to give them.", "The values without an axis are for grains of all orientations side by side. In so low a symmetry the axes are the conductivity's principal ones, which are found anew at each doping and temperature. It can conduct under 5% as well along the second and along the third as it does at best, so the coefficient there is of little use, and a few carriers of the other sign can set it."]}, "run_times": {"this_property": ["r²SCAN single point, 2 runs (12 atoms): 10 s (30 k-points) and 11 s (144 k-points) on 4 vCPUs (AMD EPYC).", "r²SCAN single point with band energies (12 atoms, 30 k-points, bands at 75 k-points): 8 s on 16 vCPUs (AMD EPYC).", "r²SCAN single point with band energies (12 atoms, 30 k-points, bands at 5 k-points): 9 s on 4 vCPUs (AMD EPYC).", "r²SCAN+SOC single point with band energies, 3 runs (12 atoms, 30 k-points): from 23 s (bands at 43 k-points) to 43 s (bands at 98 k-points) on 16 vCPUs (Intel Xeon), summing to 90 s.", "BoltzTraP2, band interpolation and Boltzmann transport (12 atoms, 12 bands, 223 irreducible k-points): 4 s on 4 vCPUs (AMD EPYC).", "BoltzTraP2, band interpolation and search for valleys (12 atoms, 12 bands, 223 irreducible k-points): 2 s on 4 vCPUs (AMD EPYC).", "Together these used 29 vCPU-minutes."]}}